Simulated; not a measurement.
{"formula": "CrPTeS3", "space_group": "C2/m", "property": "magnetic ordering temperature, exchange couplings and magnons", "method": {"name": "r²SCAN+rVV10 fit to collinear orders' energies, with a classical Monte Carlo", "program": "The DFT code and UppASD 6.0.2", "known_error": "On insulators in our tests, it came within a quarter of the measured ordering temperature for 8 of 17, and was mostly too high."}, "notes": ["These values belong to the calculated collinear order, which may well not be the real one, and another order would have others.", "The couplings are from the energies of collinear orders, with the relaxed crystal held. 16 runs were made, in cells of up to 24 atoms. The k-meshes have 16 to 30 points.", "The Curie–Weiss temperature is much rougher than an ordering temperature, and can have the wrong sign where couplings compete.", "A coupling's neighbours are the number of such pairs that an atom of its first site has, on average.", "With the same couplings, quantum spins S would have mean-field and Curie–Weiss temperatures (S + 1)/S times as large as these classical ones.", "For Cr, Mn, Fe and Ni, r²SCAN's couplings are about 1.2 to 2.2 times too strong (judging by Alaei et al., arXiv:2504.15764). Classical spins order too low, which partly hides that in the temperature.", "The values leave out spin–orbit coupling.", "The remaining notes are on the crystal's structure and ground state.", "Without a U, the gap in r²SCAN+rVV10 of a compound with moments on an open d shell can be several times too narrow.", "r²SCAN+rVV10 can choose the wrong magnetic order, or give one to a crystal that really has none."], "caution": "Some of these results are doubtful; see the notes after them.", "structure": {"cell": {"a": 11.77, "b": 7.607, "c": 6.243, "beta": 90.88}, "sites": [["Cr", "4g", 0, 0.2287, 0], ["P", "4i", 0.1939, 0, 0.1565], ["Te", "4i", 0.4033, 0, 0.222], ["S", "4i", 0.1222, 0, 0.8485], ["S", "8j", 0.1356, 0.2253, 0.2884]], "relaxed_in": "r²SCAN+rVV10", "starting_structure": "a calculated one from the Open Quantum Materials Database"}, "values": {"neel_temperature_K": null, "mean_field_temperature_K": null, "curie_weiss_temperature_K": 21, "model_keeps_the_order": null, "magnon_bandwidth_meV": null, "mean_spins_with_what_they_induce_μB": {"Cr": 3.0}, "chief_couplings": [{"pair": "Cr–Cr", "distance_Å": 3.48, "neighbours": 1, "spins": "opposed", "J_meV": -6.0}, {"pair": "Cr–Cr", "distance_Å": 4.13, "neighbours": 1, "spins": "parallel", "J_meV": 20.2}, {"pair": "Cr–Cr", "distance_Å": 5.89, "neighbours": 2, "spins": "half opposed", "J_meV": -1.5}, {"pair": "Cr–Cr", "distance_Å": 7.01, "neighbours": 4, "spins": "half opposed", "J_meV": -1.4}]}, "ground_state": {"method": "r²SCAN+rVV10", "program": "dft", "energy_above_hull_meV_per_atom": 70, "magnetic_order": "antiferromagnetic"}, "notes_on_the_results": {"notes": ["They are fitted to E = −Σ J e·e over pairs of unit vectors, so a positive J favours parallel spins. There are 7 couplings, out to 7.5 Å, which take in those of longer bonds. Of the couplings, 3 are too small to tell from none, and taken as none. The fit misses the energies by 0.91 meV per spin, where those energies span 26 meV per spin. So large a misfit could hide weak couplings that matter, so the results are rough.", "All of one atom's couplings add up to: Cr +26.2 meV. In such a sum each counts as positive where it favours this order. In the model, parallel spins lie 10 meV per spin above this order, with the structure held.", "Cooled in UppASD, the model ends in a spiral or canted state, 0.79 meV per spin below this order. That gain is 5.7% of the cooled state's energy. In that state the Cr–Cr pairs at 5.89 Å that are parallel in this order have a mean cosine of −0.33, and the Cr–Cr pairs at 7.01 Å that are parallel in this order have a mean cosine of −0.38. The gain is under twice what the fit misses its own energies by, so it doesn't show which state is really lower.", "In a classical Monte Carlo (UppASD) the cooled state orders at 16 K, against 107 K in mean field. Since that state isn't the collinear order that was calculated, neither of its temperatures is given as a value. In one direction its order has next to no stiffness, since its layers or chains are hardly coupled or since couplings cancel, and a lone layer or chain of such spins never quite orders. So the Monte Carlo's figure is only an estimate: the temperature at which the order spreads across the finite sample that was simulated, or across one of its layers. Whether and where the real crystal orders would depend on its anisotropy and on quantum fluctuations, which are left out."]}, "run_times": {"this_property": ["r²SCAN+rVV10 single point, 14 runs (24 atoms, spin-polarised): from 6 s to 13 s (both of those: 18 k-points) on 16 vCPUs, summing to 2.2 min.", "r²SCAN+rVV10 single point, 2 runs (12 atoms, 30 k-points, spin-polarised): 13 to 20 s each on 4 vCPUs (Intel Xeon).", "UppASD, classical Heisenberg Monte Carlo temperature scan with the model's ground state (4 spins and 16 couplings per cell, supercells of some thousands of spins): 2.3 min on 16 vCPUs (Intel Xeon).", "Together these used 74 vCPU-minutes."]}}